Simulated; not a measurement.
{"material": "amorphous SiO₂/largely crystalline HfO₂ with an oxide layer of 75% Zr and 25% Sn", "family": "dipole layers between amorphous silica and largely crystalline hafnia", "design": {"dopant": "Zr", "codopant": "Sn", "share": 25}, "added_cations_1e14_per_cm2": {"Sn": 1.81, "Zr": 5.44}, "method": "Learned potentials made this structure. NEP89 quenched the two films, and PET-MAD relaxed them, and then, with every mass set to 25 u, melted the middle of the stack at 5000 K, held it at 3200 K for 4.5 ps, cooled it to 1400 K in 9 ps and then to 100 K, and relaxed it. r²SCAN at 500 eV (PAW, Γ point, dipole correction) then relaxed it for up to 12 steps, towards 0.12 eV/Å. Atoms tagged 0 stayed where the potentials put them, and those tagged 2 moved as one body. The undoped stacks' and crystalline oxides' values were calculated beforehand in the DFT code, with the same PAW files. A threshold shift is the vacuum step of a blank, which is the same stack with a layer of HfO₂, less this stack's.", "check_against_measurements": "This method missed its check: for six elements, differences between mean shifts were 0.32 V off, where 0.25 was allowed and predicting no change gives 0.44. That supports a large change's direction, and not its size. The other quantities are unchecked. No measured shift was compared for Sn. No measured shift was compared for Zr.", "limits": "There is no silicon channel, gate metal or fixed charge, and the layer was put at the interface by hand. The potentials have no explicit long-range electrostatics. PET-MAD's energies favour large dipoles more than r²SCAN's do, so it probably exaggerates differences between layers. The slab's free faces can set its gap. The melt's height is fixed by an assumed volume for each oxide, which the added thickness mostly repeats.", "note": "This is one small glass. Its step scatters from glass to glass by 0.6 to 1.2 V, depending on the layer, so only the mean of many is a prediction. A state's shares are as the DFT code divides it among the atoms, and another division would give other shares.", "zero_of_the_shifts": "The blank only adds HfO₂ to HfO₂, which should shift nothing, yet its vacuum step lies 0.26 ± 0.05 V from that of the stack with no layer, for an unknown cause. So the zero of these shifts is unsure by about that much, and those from the blank were mostly more negative than the measured ones. This layer's mean shift is negative from the blank and positive from the stack with no layer, so the calculation doesn't show which way it moves a threshold.", "threshold_shift_of_all_cells_V": {"mean": -0.15, "standard_error": 0.069, "cells": 124, "mean_from_the_stack_with_no_layer": 0.107}, "r2SCAN": {"vacuum_step_hafnia_less_silica_eV": -1.393, "slab_gap_eV": 3.636, "highest_filled_state_shares": {"O": 0.95, "Si": 0.0, "Hf": 0.05, "Zr": 0.0, "Sn": 0.0}, "lowest_empty_state_shares": {"O": 0.55, "Si": 0.02, "Hf": 0.01, "Zr": 0.12, "Sn": 0.3}, "threshold_shift_V": -0.267, "largest_force_left_eV_per_angstrom": 0.106, "dopants": {"Sn": {"effective_coordination_number": 4.49, "oxygen_bond_angstrom": 1.988, "share_of_its_oxygens_on_Si": 0.38, "share_of_its_oxygens_on_Hf": 0.0}, "Zr": {"effective_coordination_number": 4.71, "oxygen_bond_angstrom": 2.04, "share_of_its_oxygens_on_Si": 0.23, "share_of_its_oxygens_on_Hf": 0.55}}, "Si_O_Si_bridges": 44, "oxygens_on_one_Si": 8, "O_O_bonds": 0}, "structure_from_the_learned_potentials": {"cell_angstrom": [10.5, 10.5, 29.0], "elements": "O O O O O O Si O O O O Si O Si O O O O O O Si Si O O O Si O O Si Si O O Si O O O Si Si O O O Si O Si O Si O O O O O Si Si Si O O Si Si O Si O Si O Si O O O Si O O O Si O Hf Hf O O Hf O Hf Hf O O Hf O O Hf O O O O O Hf Hf Hf O O O O O O Hf O Hf O O O Hf O Hf O Hf Hf Hf O O Hf O O O O O O Hf O O O O O O O O Hf O O O Hf Hf O O Hf Hf O O Zr Zr O O Sn O O O O O Sn O O Zr O O Zr O O O Zr Zr O O", "tags": "011100101001001010101011100101000010110010110100011001110010010011011101122211221122222221111111222122221222111221111121211112221121122121222111111111111111111111111111", "positions_angstrom": [[5.513, 0.102, 5.4], [9.778, 0.607, 9.687], [10.38, 6.453, 11.946], [5.977, 7.067, 10.309], [1.048, 9.253, 6.163], [4.401, 6.578, 8.288], [4.334, 3.274, 9.496], [0.268, 1.223, 5.358], [6.51, 2.569, 11.522], [9.171, 1.807, 7.345], [7.974, 6.078, 5.23], [5.742, 3.69, 14.859], [6.774, 4.021, 6.209], [9.333, 6.546, 7.972], [5.72, 9.845, 20.088], [2.059, 8.61, 8.477], [9.927, 8.942, 11.082], [5.366, 3.629, 8.29], [9.351, 6.762, 9.572], [2.837, 3.448, 8.85], [5.022, 7.755, 9.23], [8.251, 4.642, 6.009], [4.65, 4.308, 10.738], [8.029, 7.497, 11.834], [5.13, 3.873, 13.369], [6.03, 10.327, 8.414], [4.247, 4.987, 6.246], [6.482, 0.318, 9.88], [10.263, 1.562, 8.497], [2.42, 8.842, 10.008], [8.074, 7.434, 7.417], [4.642, 2.486, 5.991], [9.298, 1.867, 5.725], [9.106, 3.44, 5.287], [10.408, 0.833, 12.194], [2.879, 0.58, 5.899], [5.719, 1.179, 11.05], [1.447, 6.233, 11.556], [4.71, 0.629, 7.873], [7.489, 8.835, 5.304], [4.549, 2.925, 15.644], [4.408, 0.924, 6.283], [1.912, 7.62, 10.9], [0.458, 2.353, 12.531], [7.22, 0.104, 7.36], [5.766, 3.984, 11.876], [5.75, 8.758, 8.177], [9.016, 5.047, 7.398], [2.831, 7.26, 6.343], [1.509, 2.732, 11.328], [1.681, 10.172, 10.565], [1.318, 0.357, 6.279], [1.547, 7.996, 7.069], [1.536, 3.557, 9.908], [2.325, 6.111, 12.914], [1.524, 5.102, 10.403], [7.268, 7.373, 5.984], [4.265, 6.544, 6.666], [5.456, 0.211, 12.282], [5.257, 3.793, 6.678], [1.049, 0.831, 7.816], [6.55, 6.871, 11.81], [5.643, 7.14, 6.024], [7.098, 10.354, 5.748], [4.434, 1.825, 10.251], [4.032, 8.763, 10.068], [0.276, 7.023, 7.352], [0.088, 10.388, 10.892], [5.674, 7.598, 12.94], [0.255, 3.015, 9.08], [8.124, 0.929, 5.087], [9.42, 7.412, 11.057], [7.913, 5.115, 17.872], [0.439, 1.861, 23.483], [0.44, 7.116, 23.481], [5.692, 3.014, 23.904], [0.479, 9.902, 18.347], [7.256, 6.581, 16.46], [9.193, 8.265, 23.906], [9.19, 9.7, 22.377], [0.358, 0.829, 19.786], [9.172, 9.945, 20.226], [2.184, 8.263, 23.907], [7.439, 7.117, 23.486], [7.439, 0.611, 21.896], [3.939, 0.611, 21.894], [2.19, 4.45, 22.384], [5.69, 8.265, 23.913], [9.19, 5.823, 23.854], [5.702, 5.19, 20.174], [0.676, 8.472, 14.25], [7.078, 7.472, 18.547], [5.643, 8.948, 18.126], [2.203, 8.645, 18.755], [7.337, 0.913, 19.635], [0.58, 7.454, 18.256], [7.443, 3.338, 22.09], [3.94, 5.862, 21.899], [0.443, 5.854, 21.901], [5.763, 0.501, 17.626], [0.441, 3.328, 22.092], [3.939, 7.113, 23.485], [5.687, 0.573, 23.851], [2.188, 9.698, 22.376], [5.717, 1.946, 20.046], [0.44, 8.578, 22.083], [2.192, 5.821, 23.856], [5.691, 4.454, 22.38], [5.977, 8.122, 16.282], [4.04, 0.907, 19.745], [2.175, 7.186, 20.17], [5.689, 9.702, 22.382], [9.193, 4.452, 22.383], [7.558, 5.923, 19.77], [4.169, 7.601, 18.672], [6.771, 5.252, 12.01], [2.093, 3.358, 18.603], [7.834, 9.995, 17.978], [2.188, 3.01, 23.912], [9.686, 3.433, 16.072], [3.94, 3.336, 22.095], [0.454, 4.661, 18.367], [2.22, 4.66, 20.259], [3.852, 5.983, 19.821], [2.041, 3.482, 16.429], [9.188, 0.571, 23.85], [3.94, 8.585, 22.097], [0.439, 0.604, 21.898], [3.558, 4.897, 18.122], [9.129, 4.629, 20.178], [7.438, 5.864, 21.902], [8.903, 7.964, 16.547], [9.335, 8.637, 18.562], [9.19, 3.013, 23.909], [5.688, 5.823, 23.854], [2.133, 1.92, 20.047], [7.44, 1.867, 23.479], [0.456, 6.074, 19.784], [7.439, 8.585, 22.095], [2.188, 0.568, 23.848], [3.939, 1.863, 23.48], [9.238, 3.479, 18.304], [2.221, 9.917, 20.275], [2.183, 0.564, 16.031], [8.868, 4.089, 14.435], [0.744, 1.866, 15.897], [5.674, 5.132, 15.689], [9.118, 2.001, 19.823], [2.482, 7.695, 14.145], [0.437, 2.119, 18.065], [2.796, 6.543, 15.692], [3.693, 2.136, 18.112], [7.195, 2.97, 14.854], [9.513, 0.455, 15.745], [5.675, 9.429, 13.801], [8.268, 5.889, 14.858], [5.663, 0.496, 15.162], [4.049, 0.998, 16.449], [9.219, 7.191, 19.983], [7.659, 9.471, 14.298], [7.395, 0.792, 16.335], [9.755, 3.439, 12.75], [3.667, 9.971, 18.055], [7.729, 2.176, 17.712], [9.454, 9.077, 14.975], [3.51, 4.82, 16.182], [3.74, 9.173, 14.28], [1.122, 2.26, 13.993]]}, "structure_after_r2SCAN": {"cell_angstrom": [10.5, 10.5, 29.0], "elements": "O O O O O O Si O O O O Si O Si O O O O O O Si Si O O O Si O O Si Si O O Si O O O Si Si O O O Si O Si O Si O O O O O Si Si Si O O Si Si O Si O Si O Si O O O Si O O O Si O Hf Hf O O Hf O Hf Hf O O Hf O O Hf O O O O O Hf Hf Hf O O O O O O Hf O Hf O O O Hf O Hf O Hf Hf Hf O O Hf O O O O O O Hf O O O O O O O O Hf O O O Hf Hf O O Hf Hf O O Zr Zr O O Sn O O O O O Sn O O Zr O O Zr O O O Zr Zr O O", "tags": "011100101001001010101011100101000010110010110100011001110010010011011101122211221122222221111111222122221222111221111121211112221121122121222111111111111111111111111111", "positions_angstrom": [[5.513, 0.102, 5.4], [9.803, 0.58, 9.678], [10.405, 6.396, 11.94], [6.07, 7.028, 10.234], [1.048, 9.253, 6.163], [4.401, 6.578, 8.288], [4.33, 3.245, 9.481], [0.268, 1.223, 5.358], [6.507, 2.485, 11.501], [9.171, 1.807, 7.345], [7.974, 6.078, 5.23], [5.732, 3.448, 14.797], [6.774, 4.021, 6.209], [9.333, 6.546, 7.972], [5.708, 9.507, 19.925], [2.059, 8.61, 8.477], [9.933, 8.868, 11.02], [5.366, 3.629, 8.29], [9.349, 6.694, 9.571], [2.837, 3.448, 8.85], [5.055, 7.733, 9.222], [8.251, 4.642, 6.009], [4.642, 4.259, 10.732], [8.06, 7.416, 11.85], [5.153, 3.794, 13.322], [6.03, 10.327, 8.414], [4.247, 4.987, 6.246], [6.494, 0.286, 9.878], [10.263, 1.562, 8.497], [2.445, 8.779, 10.011], [8.074, 7.434, 7.417], [4.642, 2.486, 5.991], [9.298, 1.867, 5.725], [9.106, 3.44, 5.287], [10.415, 0.709, 12.18], [2.879, 0.58, 5.899], [5.691, 1.121, 11.03], [1.464, 6.161, 11.54], [4.71, 0.629, 7.873], [7.489, 8.835, 5.304], [4.508, 2.659, 15.5], [4.408, 0.924, 6.283], [1.936, 7.54, 10.876], [0.44, 2.245, 12.45], [7.22, 0.104, 7.36], [5.782, 3.91, 11.834], [5.75, 8.758, 8.177], [9.016, 5.047, 7.398], [2.831, 7.26, 6.343], [1.515, 2.616, 11.268], [1.704, 10.102, 10.576], [1.318, 0.357, 6.279], [1.547, 7.996, 7.069], [1.532, 3.505, 9.888], [2.354, 5.986, 12.878], [1.508, 5.032, 10.401], [7.268, 7.373, 5.984], [4.265, 6.544, 6.666], [5.396, 0.117, 12.227], [5.257, 3.793, 6.678], [1.049, 0.831, 7.816], [6.594, 6.764, 11.739], [5.643, 7.14, 6.024], [7.098, 10.354, 5.748], [4.424, 1.787, 10.222], [4.056, 8.698, 10.093], [0.276, 7.023, 7.352], [0.106, 10.31, 10.855], [5.659, 7.444, 12.85], [0.237, 3.018, 9.058], [8.124, 0.929, 5.087], [9.441, 7.339, 11.049], [7.913, 4.791, 17.72], [0.431, 1.504, 23.307], [0.432, 6.759, 23.305], [5.684, 2.657, 23.728], [0.466, 9.561, 18.165], [7.226, 6.275, 16.337], [9.185, 7.909, 23.73], [9.182, 9.344, 22.201], [0.357, 0.477, 19.615], [9.172, 9.596, 20.055], [2.177, 7.907, 23.731], [7.431, 6.76, 23.31], [7.431, 0.255, 21.72], [3.931, 0.255, 21.718], [2.182, 4.093, 22.208], [5.682, 7.908, 23.737], [9.182, 5.466, 23.678], [5.692, 4.848, 20.0], [0.716, 8.32, 14.185], [7.057, 7.146, 18.389], [5.632, 8.629, 17.965], [2.2, 8.29, 18.57], [7.333, 0.58, 19.482], [0.564, 7.109, 18.085], [7.435, 2.981, 21.914], [3.932, 5.506, 21.723], [0.435, 5.498, 21.725], [5.747, 0.189, 17.482], [0.433, 2.972, 21.916], [3.931, 6.757, 23.309], [5.679, 0.217, 23.675], [2.181, 9.342, 22.2], [5.704, 1.6, 19.896], [0.432, 8.222, 21.907], [2.184, 5.464, 23.68], [5.683, 4.097, 22.204], [5.977, 7.832, 16.124], [4.038, 0.564, 19.576], [2.163, 6.839, 19.987], [5.681, 9.345, 22.206], [9.185, 4.095, 22.207], [7.545, 5.588, 19.601], [4.177, 7.275, 18.532], [6.814, 5.153, 11.909], [2.091, 3.023, 18.454], [7.816, 9.672, 17.829], [2.18, 2.654, 23.736], [9.643, 3.11, 15.981], [3.932, 2.98, 21.919], [0.443, 4.315, 18.221], [2.225, 4.318, 20.092], [3.851, 5.644, 19.652], [2.015, 3.184, 16.298], [9.181, 0.214, 23.674], [3.933, 8.228, 21.92], [0.431, 0.248, 21.722], [3.544, 4.567, 17.958], [9.108, 4.288, 20.016], [7.431, 5.507, 21.726], [8.893, 7.663, 16.381], [9.326, 8.303, 18.402], [9.182, 2.656, 23.733], [5.68, 5.466, 23.678], [2.124, 1.575, 19.891], [7.432, 1.511, 23.303], [0.444, 5.737, 19.615], [7.431, 8.229, 21.919], [2.18, 0.212, 23.672], [3.931, 1.507, 23.304], [9.22, 3.148, 18.166], [2.216, 9.561, 20.088], [2.157, 0.278, 15.84], [8.873, 3.81, 14.34], [0.709, 1.563, 15.78], [5.659, 4.858, 15.673], [9.125, 1.653, 19.678], [2.504, 7.529, 14.141], [0.432, 1.782, 17.916], [2.778, 6.347, 15.669], [3.688, 1.804, 17.955], [7.174, 2.713, 14.76], [9.508, 0.162, 15.644], [5.668, 9.269, 13.677], [8.233, 5.589, 14.732], [5.658, 0.292, 15.033], [4.023, 0.688, 16.291], [9.206, 6.849, 19.81], [7.63, 9.326, 14.214], [7.379, 0.504, 16.196], [9.696, 3.29, 12.576], [3.654, 9.635, 17.853], [7.701, 1.855, 17.6], [9.428, 8.809, 14.847], [3.444, 4.541, 16.03], [3.764, 8.999, 14.242], [1.062, 2.207, 13.925]]}, "run_times": ["melt and quench of 2 cells with the learned potential PET-MAD, 64 runs (168 atoms): 4,384 to 7,392 s each on 4 vCPUs (AMD EPYC).", "r²SCAN relaxation, 128 runs (168 atoms): 112 to 1,447 s each on 16 vCPUs (AMD EPYC, Intel Xeon).", "HSE06 single point, 4 runs (168 atoms): 461 to 690 s each on 16 vCPUs (AMD EPYC, Intel Xeon)."]}